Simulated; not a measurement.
{"formula": "Ba3CeFe2O8", "space_group": "P-3m1", "property": "magnetic ground state among collinear orders", "method": {"name": "r²SCAN+U (U = 1 eV on Ce and 2.5 eV on Fe)", "program": "dft", "known_error": "On oxides and halides with a U in our tests, it told rightly whether a magnet has a net moment or is an antiferromagnet in 158 of 184, missed measured ordered moments by 0.3 μB on average, and gave an order to 10 of 11 that really have none."}, "notes": ["The moments are spins alone, and a site's is that within a sphere whose radius is about 0.4 of its atom's shortest bond.", "A label such as O1 counts that element's sites, in the structure's order.", "In our tests on oxides, the gap in r²SCAN with a U missed measured ones by 0.5 eV on average, and was about as often too wide as too narrow."], "caution": "Some of these results are doubtful; see the notes after them.", "values": {"magnetic_order": "antiferromagnetic", "kind_of_order_is_decided_in_this_method": true, "net_moment_μB_per_formula_unit": 0.0, "site_moments_μB": {"Ce": [0.06, -0.06], "Fe": [3.62, -3.62], "O1": [0.23, -0.23], "O2": [0.12, -0.12]}, "list_of_orders": [{"order": "the ground state's order (spins opposed in 2/3 of the Fe–Fe pairs at 4.71 Å and 2/3 at 5.61 Å)", "energy_meV_per_magnetic_atom": -1.2}, {"order": "spins opposed in all of the Fe–Fe pairs at 4.71 Å and none at 5.61 Å", "energy_meV_per_magnetic_atom": -1.0}, {"order": "spins opposed in 1/3 of the Fe–Fe pairs at 4.71 Å and 2/3 at 5.61 Å", "energy_meV_per_magnetic_atom": -0.4}, {"order": "parallel spins", "energy_meV_per_magnetic_atom": 0}]}, "structure": {"cell": {"a": 6.012, "c": 7.585}, "sites": [["Ba", "1a", 0, 0, 0], ["Ba", "2d", "1/3", "2/3", 0.34], ["Ce", "1b", 0, 0, 0.5], ["Fe", "2d", "1/3", "2/3", 0.7904], ["O", "2d", "1/3", "2/3", 0.0266], ["O", "6i", 0.1687, 0.8313, 0.6814]], "relaxed_in": "r²SCAN+U (U = 1 eV on Ce and 2.5 eV on Fe)", "starting_structure": "a calculated one from the Alexandria database"}, "ground_state": {"method": "r²SCAN+U", "program": "dft", "energy_above_hull_meV_per_atom": 67}, "notes_on_the_results": {"notes": ["By their coarse meshes of k-points, the list's energies can be several meV off.", "Spins are opposed in 2/3 of the Fe–Fe pairs at 4.71 Å and in 2/3 at 5.61 Å. The spins form alternating (102) layers, 3.1 Å apart.", "This is the lowest state found from nine collinear starts. The list's distances and energies, per Fe, are from rougher runs with fewer k-points, on the structure relaxed from parallel spins. With the full k-points, and relaxed only where that promised a gain, this state lies 1.1 meV per Fe below parallel spins. Relaxing this order promised next to no gain, so its structure is the one to which the parallel start relaxed. The list leaves out further states, from +2.8 up."]}}